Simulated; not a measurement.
{"formula": "MnGe(BO3)2", "space_group": "R-3", "property": "dielectric response", "method": {"name": "r²SCAN+U (U = 1.7 eV on Mn) finite displacements for the vibrations and the Born charges, by forces and Berry phases, and HSE06 perturbation theory for the electronic permittivity, at 0 K, in its magnetic order and averaged over that order's domains", "program": "dft", "known_error": "In our tests of this method on magnetic insulators in which HSE06 gave a value, most of them with a U, the electronic permittivity was typically 5% from the measured one (12 crystals, whose mean errors reached 10%), and the static one typically 7% (15, many measured at room temperature, whose mean errors reached 21%)."}, "notes": ["Perturbation theory here doesn't take r²SCAN with spin, so the electronic permittivity is HSE06's, on the same structure.", "The indices and the reflectance, at normal incidence, hold well below the gap and above the vibrations, and the polarisability is by Clausius and Mossotti's relation. A single permittivity is a mean over directions, and the single index and the reflectance follow from the mean electronic permittivity. The principal indices are listed lowest first, and the birefringence is their spread.", "Tensors have x along a and y in the plane of a and b, and a Born tensor is that of the atom at its site's listed position, with a row for each direction of the field.", "The listed frequencies are harmonic, at Γ and transverse, with each degenerate set given once. Stability away from Γ wasn't calculated.", "The remaining notes are on the crystal's structure and ground state.", "In our tests on oxides of divalent Mn or Ni, the gap in r²SCAN with a U was mostly too narrow, by up to 1.8 eV.", "r²SCAN+U can choose the wrong magnetic order, or give one to a crystal that really has none."], "structure": {"cell": {"a": 4.635, "c": 14.838}, "sites": [["Mn", "3a", 0, 0, 0], ["Ge", "3b", 0, 0, 0.5], ["B", "6c", 0, 0, 0.2387], ["O", "18f", 0.0218, 0.3873, 0.9081]], "relaxed_in": "r²SCAN+U (U = 1.7 eV on Mn)", "starting_structure": "a calculated one from the Open Quantum Materials Database"}, "values": {"static_permittivity": 9.38, "electronic_permittivity": 3.3, "ionic_permittivity": 6.08, "refractive_index": 1.82, "principal_refractive_indices": [1.745, 1.851, 1.851], "birefringence": 0.106, "reflectance_below_the_gap": 0.084, "electronic_polarisability_Å3_per_formula_unit": 9.53, "static_permittivity_tensor": [[9.63, 0, 0], [0, 9.63, 0], [0, 0, 8.89]], "electronic_permittivity_tensor": [[3.43, 0, 0], [0, 3.43, 0], [0, 0, 3.05]], "born_charges_e": [{"site": "Mn", "mean": 2.56, "tensor": [[2.44, 0.04, 0], [-0.04, 2.44, 0], [0, 0, 2.79]]}, {"site": "Ge", "mean": 4.15, "tensor": [[4.36, -0.24, 0], [0.24, 4.36, 0], [0, 0, 3.75]]}, {"site": "B", "mean": 2.26, "tensor": [[2.93, 0.2, 0], [-0.2, 2.93, 0], [0, 0, 0.94]]}, {"site": "O", "mean": -1.87, "tensor": [[-2.05, -0.54, -0.36], [-0.47, -2.16, 0.11], [-0.31, 0.07, -1.4]]}], "infrared_active_frequencies_cm-1": [182, 205, 289, 344, 393, 425, 690, 711, 967, 1245], "permittivity_that_each_adds": [1.19, 1.43, 0.72, 0.14, 1.52, 0.13, 0.09, 0.24, 0.0, 0.62], "other_optical_frequencies_cm-1": [263, 368, 408, 480, 663, 741, 962, 1242], "highest_polar_longitudinal_frequency_cm-1": 1419}, "ground_state": {"method": "r²SCAN+U", "program": "dft", "energy_above_hull_meV_per_atom": 0, "magnetic_order": "antiferromagnetic"}, "notes_on_the_results": {"notes": ["Of the 6.08 that the ions add to the mean permittivity, 1.52 comes from the vibration at 393 cm⁻¹ (kinetic energy 56% O and 36% Ge), 1.43 from that at 205 cm⁻¹ (66% Mn and 31% O) and 1.19 from that at 182 cm⁻¹ (73% Mn, 15% O and 11% Ge). The polar vibrations' mean frequency, weighted by what each adds and taken over inverse squares, is 258 cm⁻¹.", "The lowest optical vibration's kinetic energy is 73% Mn, 15% O and 11% Ge, and the highest one's 74% B and 26% O.", "The structure's symmetry forbids piezoelectricity.", "For comparison, the crystal was relaxed again and calculated wholly in PBEsol, with a U of 3.9 eV on Mn. Its volume there is 0.4% larger. Its gap on the k-mesh is then 3.59 eV. That gives a mean electronic permittivity of 3.68 and a static one of 10.1, with the lowest vibration at 177 cm⁻¹. That relaxation, and any run in PBEsol with phonons or Berry phases, count in this record's times, but not in its values."]}, "run_times": {"this_property": ["r²SCAN+U finite-difference Γ-point phonons with their ground state (20 atoms, 60 k-points, spin-polarised): 3.2 min on 16 vCPUs (AMD EPYC).", "r²SCAN+U single point with Berry-phase polarisation, 31 runs (20 atoms, 80 k-points, spin-polarised): 8 to 17 s each on 16 vCPUs (AMD EPYC), summing to 7.1 min.", "HSE06 single point (20 atoms, 18 k-points, spin-polarised): 16 s on 16 vCPUs (AMD EPYC).", "HSE06 DFPT permittivity and Born charges with their ground state (20 atoms, 18 k-points, further k-points of its own for the field's response, spin-polarised): 4.4 min on 16 vCPUs (AMD EPYC).", "PBEsol+U single point (20 atoms, 60 k-points, spin-polarised): 13 s on 4 vCPUs (AMD EPYC).", "PBEsol+U single point (20 atoms, 224 k-points, spin-polarised): 14 s on 16 vCPUs (AMD EPYC).", "PBEsol+U relaxation (20 atoms, 60 k-points, spin-polarised, 6 steps): 13 s on 16 vCPUs (AMD EPYC).", "PBEsol+U single point with band energies, 2 runs (20 atoms, 224 k-points, spin-polarised): 12 s (bands at 8 k-points) and 24 s (bands at 199 k-points) on 16 vCPUs (AMD EPYC).", "PBEsol+U DFPT Γ-point phonons, permittivity and Born charges with their ground state (20 atoms, 60 k-points, further k-points of its own for the field's response, spin-polarised): 68 s on 16 vCPUs (AMD EPYC).", "Together these used 4.6 vCPU-hours."]}}